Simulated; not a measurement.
{"formula": "Cd3BeS4", "space_group": "I-42m", "property": "phonon spectrum", "method": {"name": "harmonic phonons by finite displacements in r²SCAN", "program": "The DFT code for the forces and phonopy 4.13 for the interpolation, with our own scripts for the force constants and sums", "known_error": "In our tests of r²SCAN on insulators without moments, the highest optical frequency at Γ, without any longitudinal shift, was typically 1.3% from the measured one (91 crystals) and the entropy at 298 K 1.2% (62), with nine in ten within about 6 and 4%, but one soft polar mode was 30% too low."}, "notes": ["The force constants are from frozen waves at 4 distinct wavevectors, on a superlattice that is at least 11 Å across.", "The LO–TO splitting is from Born charges and ε∞ found by perturbation theory with r²SCAN.", "The optical frequencies at Γ are without the shift of the longitudinal modes.", "The sums over the modes are given whether or not the crystal survives to each temperature, and leave out anharmonicity and thermal expansion.", "An instability between the calculated wavevectors could be missed, as could a weak one to a uniform strain.", "The Debye temperature is that of a Debye spectrum with the same mean frequency, and can lie far from the usual one, which rests on the sound waves.", "The dispersion's lines are in the reciprocal axes of the conventional cell, and run from Γ up to the wave that doubles the primitive cell. A point with * is interpolated, which is least sure for the lowest branches, and can make a real mode imaginary. At ζ = 0 the longitudinal modes have their shift for that direction.", "Wavevectors q are in the reciprocal axes of the conventional cell.", "The remaining notes are on the crystal's structure and ground state.", "The gap in r²SCAN is typically 20 to 30% too narrow, by our tests."], "values": {"has_imaginary_modes": false, "highest_frequency_cm-1": 518, "optical_frequencies_at_gamma_cm-1": [63, 63, 71, 91, 100, 100, 203, 203, 214, 267, 267, 279, 279, 281, 288, 288, 317, 320, 471, 471, 484], "highest_longitudinal_frequency_at_gamma_cm-1": 518, "frequencies_at_zone_boundary_cm-1": {"q = (1/2, 1/2, 0)": [44, 46, 54, 55, 59, 78, 90, 92, 125, 214, 225, 227, 251, 253, 259, 264, 270, 288, 312, 313, 331, 481, 490, 496], "q = (0, 0, 1)": [50, 50, 55, 55, 57, 75, 93, 93, 109, 214, 225, 225, 259, 259, 267, 280, 280, 286, 291, 306, 331, 480, 480, 517], "q = (1/2, 0, 1/2)": [52, 57, 61, 63, 70, 85, 96, 98, 117, 209, 210, 223, 244, 265, 270, 276, 287, 295, 302, 307, 326, 474, 484, 500]}, "dispersion_cm-1": {"(ζ, 0, 0)": {"ζ = 0": [0, 0, 0, 63, 63, 71, 91, 100, 101, 203, 214, 235, 267, 267, 279, 279, 281, 287, 295, 317, 320, 471, 484, 507], "ζ = 1/4*": [35, 39, 60, 62, 66, 73, 89, 99, 102, 205, 218, 225, 251, 267, 274, 280, 286, 292, 301, 313, 322, 476, 479, 504], "ζ = 1/2*": [49, 59, 59, 63, 72, 86, 94, 101, 113, 209, 213, 223, 244, 265, 269, 278, 287, 295, 300, 307, 326, 476, 485, 498], "ζ = 3/4*": [51, 57, 59, 63, 64, 81, 87, 98, 116, 212, 220, 221, 252, 262, 272, 280, 281, 289, 291, 307, 330, 481, 488, 501], "ζ = 1": [50, 50, 55, 55, 57, 75, 93, 93, 109, 214, 225, 225, 259, 259, 267, 280, 280, 286, 291, 306, 331, 480, 480, 517]}, "(ζ, ζ, 0)": {"ζ = 0": [0, 0, 0, 63, 63, 71, 91, 100, 101, 203, 214, 235, 267, 267, 279, 279, 281, 287, 295, 317, 320, 471, 484, 507], "ζ = 1/8*": [22, 31, 46, 61, 67, 71, 89, 95, 105, 207, 216, 225, 260, 265, 276, 278, 287, 288, 301, 315, 321, 474, 482, 505], "ζ = 1/4*": [39, 54, 54, 68, 69, 78, 85, 93, 112, 209, 214, 223, 251, 259, 268, 276, 282, 294, 309, 313, 323, 481, 481, 498], "ζ = 3/8*": [46, 50, 57, 58, 67, 80, 89, 91, 121, 209, 222, 228, 250, 253, 258, 272, 274, 291, 312, 312, 328, 484, 487, 492], "ζ = 1/2": [44, 46, 54, 55, 59, 78, 90, 92, 125, 214, 225, 227, 251, 253, 259, 264, 270, 288, 312, 313, 331, 481, 490, 496]}, "(0, 0, ζ)": {"ζ = 0": [0, 0, 0, 63, 63, 71, 93, 100, 100, 203, 203, 249, 267, 267, 279, 281, 283, 287, 287, 317, 320, 471, 471, 518], "ζ = 1/4*": [19, 19, 33, 62, 62, 69, 93, 98, 98, 206, 206, 244, 266, 266, 277, 280, 286, 287, 287, 315, 322, 472, 472, 518], "ζ = 1/2*": [35, 35, 60, 60, 60, 64, 95, 95, 95, 213, 213, 232, 264, 264, 272, 282, 284, 284, 289, 312, 326, 475, 475, 518], "ζ = 3/4*": [45, 45, 57, 57, 59, 73, 93, 93, 103, 220, 221, 221, 260, 260, 269, 281, 281, 285, 291, 308, 330, 479, 479, 517], "ζ = 1": [50, 50, 55, 55, 57, 75, 93, 93, 109, 214, 225, 225, 259, 259, 267, 280, 280, 286, 291, 306, 331, 480, 480, 517]}}, "density_of_states": {"bin_width_cm-1": 40, "percent_of_modes": [1, 21, 14, 1, 0, 12, 18, 16, 4, 0, 0, 3, 10]}, "mean_frequency_cm-1": 223, "mean_frequency_by_element_cm-1": {"Cd": 100, "Be": 448, "S": 258}, "debye_temperature_of_the_mean_frequency_K": 427, "widest_gap_cm-1": 139, "branch_groups": [{"branches": 9, "range_cm-1": [0, 127], "kinetic_energy_percent": {"Cd": 85, "S": 14}}, {"branches": 12, "range_cm-1": [203, 332], "kinetic_energy_percent": {"S": 86, "Cd": 11}}, {"branches": 3, "range_cm-1": [471, 518], "kinetic_energy_percent": {"Be": 86, "S": 13}}], "zero_point_energy_meV_per_atom": 41.4, "vibrational_free_energy_meV_per_atom": {"50 K": 41, "100 K": 37, "200 K": 19, "298 K": -9, "600 K": -133, "1000 K": -357}, "vibrational_entropy_J_per_K_mol_atoms": {"50 K": 4.5, "100 K": 11.2, "200 K": 22.5, "298 K": 30.9, "600 K": 47.2, "1000 K": 59.7}, "isochoric_heat_capacity_J_per_K_mol_atoms": {"50 K": 6.9, "100 K": 12.8, "200 K": 19.6, "298 K": 22.1, "600 K": 24.2, "1000 K": 24.7}, "isochoric_specific_heat_at_298_K_J_per_g_K": 0.373, "mean_on_site_force_constant_N_per_m": {"Cd": 98, "Be": 112, "S": 138}, "rms_displacement_along_one_axis_at_298_K_Å": {"Cd": 0.118, "Be": 0.105, "S": 0.1}, "rms_displacement_along_one_axis_at_0_K_Å": {"Cd": 0.045, "Be": 0.07, "S": 0.051}, "rms_displacement_by_axis_at_298_K_Å": {"Cd": {"c": 0.119, "perpendicular to c": 0.118}, "Be": {"c": 0.104, "perpendicular to c": 0.105}, "S": {"c": 0.101, "perpendicular to c": 0.1}}}, "structure": {"cell": {"a": 5.634, "c": 11.119}, "sites": [["Cd", "2a", 0, 0, 0], ["Cd", "4d", 0, 0.5, 0.25], ["Be", "2b", 0, 0, 0.5], ["S", "8i", 0.2186, 0.2186, 0.3887]], "relaxed_in": "r²SCAN", "starting_structure": "a calculated one from the Alexandria database"}, "ground_state": {"method": "r²SCAN", "program": "dft", "energy_above_hull_meV_per_atom": 32, "magnetic_order": "none"}, "notes_on_the_results": {"notes": ["The zone's boundary is listed only where a wave doubles the cell. The softest mode there has 82% of its kinetic energy on Cd and 18% on S. Cd moves furthest."]}, "run_times": {"this_property": ["r²SCAN single point, 11 runs (8 atoms, 128 k-points): 12 to 28 s each on 4 vCPUs (AMD EPYC), summing to 4.0 min.", "r²SCAN single point, 24 runs (16 atoms, 64 k-points): 13 to 18 s each on 16 vCPUs (AMD EPYC), summing to 6.2 min.", "r²SCAN DFPT permittivity and Born charges with their ground state (8 atoms, 5×5×5 k-mesh, further k-points of its own for the field's response): 15 s on 16 vCPUs (AMD EPYC).", "phonopy, phonon spectrum and thermal properties from given force constants (8 atoms): 2 s on 4 vCPUs (AMD EPYC).", "phonopy, phonon density of states from given force constants (8 atoms): 2 s on 4 vCPUs (AMD EPYC).", "phonopy, phonon dispersion from given force constants (8 atoms): 2 s on 4 vCPUs (AMD EPYC).", "Together these used 2.0 vCPU-hours."]}}